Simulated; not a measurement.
{"material": "amorphous Si₇₃H₂₇ at 2.288 g/cm³", "nominal_atomic_percent": {"H": 27.0, "Si": 73.0}, "how_its_cells_were_made": "Learned potentials (NEPs) cooled 6 melts of about 126 atoms (starting temperature 1700 to 2100 K) at 4.7 to 280 K/ps, at the stated density. Of several coolings of each, the amorphous one of lowest energy was annealed by the learned potential PET-MAD. The amorphous ones were 5 from NEP89 and 1 from the NEP fitted to PBEsol. VASP, in r²SCAN+rVV10 without spin, then relaxed each glass's atoms at 0 K. Springs hindered gas molecules from forming while it was hot. The density is an input. So fast a quench leaves far more dangling bonds than a real film has, and the composition may really crystallise or unmix.", "cell": "Number 3 of 6. One cell's values scatter about the glass's.", "atoms_in_the_cell": {"H": 34, "Si": 92}, "structure": {"method": "A learned potential's quench, last relaxed in r²SCAN+rVV10 by our DFT code.", "cubic_cell_side_angstrom": 12.386, "positions_angstrom": {"H": [[11.95, 3.74, 6.18], [8.81, 5.85, 10.93], [10.26, 11.11, 10.14], [3.01, 1.6, 4.82], [4.33, 0.46, 3.3], [1.5, 3.13, 12.09], [3.05, 2.67, 7.48], [1.68, 4.13, 10.5], [0.55, 10.12, 5.53], [5.29, 11.46, 6.5], [11.95, 11.54, 11.78], [3.42, 2.17, 12.25], [3.73, 10.59, 1.49], [1.19, 2.0, 2.73], [1.66, 12.22, 5.97], [1.4, 9.97, 1.72], [0.09, 0.51, 4.8], [4.65, 1.26, 7.0], [8.19, 3.77, 9.96], [10.49, 7.21, 7.43], [4.48, 4.85, 7.55], [3.63, 11.72, 4.9], [2.28, 1.87, 10.34], [3.9, 3.63, 5.71], [11.63, 1.43, 1.26], [4.95, 5.01, 0.61], [3.73, 3.22, 1.53], [2.14, 12.25, 2.13], [12.12, 2.31, 11.02], [0.54, 10.17, 9.56], [1.02, 0.75, 12.05], [6.69, 0.66, 5.39], [0.09, 12.29, 2.57], [4.11, 1.96, 9.12]], "Si": [[0.74, 3.42, 2.67], [7.18, 10.74, 11.94], [10.41, 2.59, 8.56], [5.9, 5.56, 4.96], [10.87, 6.24, 2.86], [1.95, 6.19, 0.41], [8.19, 10.87, 4.81], [4.14, 3.86, 2.8], [11.92, 9.71, 4.51], [7.63, 5.46, 1.98], [10.68, 12.06, 11.2], [6.76, 2.94, 7.64], [9.56, 3.8, 4.89], [9.12, 11.57, 0.47], [6.88, 8.48, 11.96], [11.86, 9.6, 8.64], [0.22, 6.58, 5.83], [6.6, 8.23, 9.73], [0.99, 6.86, 9.39], [2.24, 4.86, 3.59], [7.65, 4.92, 10.77], [1.27, 8.01, 11.46], [8.59, 1.48, 7.62], [2.09, 11.59, 7.25], [7.37, 3.56, 0.26], [0.15, 7.6, 3.75], [4.42, 1.07, 0.0], [5.17, 0.89, 2.15], [10.95, 3.9, 3.1], [3.53, 11.63, 11.23], [7.06, 12.16, 10.17], [6.37, 1.79, 11.25], [4.41, 4.98, 9.93], [9.47, 0.12, 3.9], [4.98, 11.47, 9.43], [1.71, 0.55, 10.74], [7.02, 9.99, 3.06], [7.74, 5.13, 7.6], [0.75, 8.12, 7.44], [8.38, 7.24, 0.72], [8.77, 6.69, 3.72], [10.45, 2.29, 1.55], [4.16, 2.55, 4.72], [4.23, 8.11, 7.29], [7.3, 3.72, 4.31], [8.61, 0.95, 1.99], [10.45, 10.02, 1.54], [5.18, 9.1, 4.09], [3.26, 9.29, 11.31], [11.03, 4.93, 6.27], [5.27, 2.82, 9.49], [2.49, 10.81, 2.29], [2.48, 9.39, 6.46], [9.32, 8.04, 7.07], [9.99, 4.86, 8.31], [2.07, 6.94, 2.62], [11.18, 4.93, 11.79], [10.0, 9.78, 5.78], [11.69, 0.75, 6.05], [8.78, 8.66, 2.51], [2.04, 5.15, 5.84], [6.34, 6.03, 9.23], [7.71, 6.78, 5.85], [3.26, 10.35, 4.44], [11.5, 8.74, 12.2], [11.4, 11.42, 3.1], [0.12, 2.03, 7.75], [9.6, 3.28, 12.11], [10.62, 6.77, 0.63], [10.72, 1.9, 10.69], [1.84, 3.53, 7.48], [0.54, 0.03, 8.82], [4.27, 12.28, 7.44], [4.14, 5.87, 6.52], [9.65, 1.63, 5.58], [11.17, 6.17, 9.82], [0.76, 4.19, 0.43], [6.94, 10.76, 6.73], [2.18, 4.89, 9.33], [8.5, 11.6, 8.36], [10.44, 8.41, 10.12], [8.55, 9.16, 8.96], [4.54, 9.16, 9.33], [4.73, 8.08, 0.26], [4.17, 5.88, 12.07], [6.24, 2.07, 5.55], [5.47, 5.77, 2.74], [6.59, 11.61, 1.55], [10.85, 11.36, 7.47], [4.26, 7.7, 2.51], [6.17, 8.61, 6.16], [6.86, 2.52, 2.31]]}}, "density": {"method": "It's an input.", "g_per_cm3": 2.29}, "pressure": {"method": "The static pressure at that density, in r²SCAN+rVV10 by our DFT code.", "known_error": "It was within 1.5 GPa of VASP's in 19 films. It depends on the quench, and isn't a prediction of a deposited film's stress.", "gpa": 6.2}, "thermal_conductivity": {"method": "Calculated by the harmonic theory of Allen and Feldman, in r²SCAN+rVV10 without spin, by our plane-wave PAW DFT code. That relaxed the cell's atoms again at its volume, to 0.003 eV/Å, and found its force constants by perturbation theory, at 500 eV and the k-point (¼, ¼, ¼). They were interpolated to 4×4×4 wavevectors. The long-ranged forces of the Born charges are left out in this cell, where the filled and empty levels at that k-point, which may be a defect's, lie within 0.5 eV, and the levels there are smeared by 0.05 eV. A mode's diffusivity sums its couplings to the others by the heat flux, and we gave that sum's delta function a Gaussian's standard deviation of 1.1 meV, which is four spacings of the lower half of the modes. The modes have Bose–Einstein statistics, and the structure is frozen at every temperature. Anharmonicity, the long free paths of sound waves, any electrons' heat and a film's interfaces are left out.", "known_error": "It failed its check, and can read far too low. For 17 films of silicon nitride, silicon and carbon at room temperature, it gave a median 0.7 of the measured value, and 0.4 to 1.0 for eight in ten. It told them apart no better than one constant does. Hydrogenated silicon came out at a third of the measured value, and a bulk diamond-like carbon at under a tenth. Three carbon films read 0.8 to 1.5 at room temperature, and 0.4 to 0.9 at 100 K.", "cautions": ["Some of these results are doubtful; see the notes after them."], "at_300_k_w_per_m_k": 0.594, "along_x_y_and_z_at_300_k_w_per_m_k": [0.584, 0.572, 0.625], "by_temperature_w_per_m_k": {"100 K": 0.367, "150 K": 0.469, "200 K": 0.53, "250 K": 0.569, "300 K": 0.594, "400 K": 0.623, "500 K": 0.637, "600 K": 0.646}, "notes_on_the_results": {"cautions": ["In this cell, halving or doubling the Gaussian changes the value at 100 K by 12%."]}}, "run_times": ["r²SCAN+rVV10 relaxation, perturbation theory and Allen–Feldman sums in our DFT code (126 atoms): 1,586 s on 16 vCPUs (AMD EPYC)."]}